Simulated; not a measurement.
{"formula": "RbMnF4·H2O", "space_group": "C2/c", "property": "surface energy and band edges", "of": {"face": "(1 0 1)", "termination": "Rb, with FH at 0.23 Å beneath it as cut"}, "method": {"name": "r²SCAN+U (U = 1.7 eV on Mn) on a slab, with HSE06 for the band edges that are marked so", "program": "dft", "known_error": "Magnets with a gap are untested, and on ten faces of other crystals ionisation energies were on average 0.8 eV too low in r²SCAN and 0.4 eV off in HSE06, and up to 1.7 and 1.1 too low. No slab in those tests had a U."}, "notes": ["The slab was started in the crystal's magnetic order, and no other was tried at the face.", "The band edges are the crystal's own, and leave out the face's states in the gap.", "The moments are sizes, for each element's outermost atoms, however deep those lie. Each is within a sphere whose radius is about 0.4 of its atom's shortest bond, so a change in that bond at the face changes the value by that alone.", "The cut breaks 16.1 Rb–F (2.91 to 3.25 Å), 3.2 Mn–F (2.16 Å) and 3.2 O–H (0.97 Å) bonds per nm², for the two new faces together.", "In the slab's middle, the orbitals that have a U started from the crystal's own filling. Near its faces they went on from a thinner slab's, which had started from that too. The free atoms were slightly shaken. The outer ions' other fillings weren't searched, and one may lie lower.", "The slab is bare and stoichiometric. A learned potential (PET-OMat) chose its cut and starting positions, from which r²SCAN+U relaxed it, with its middle held. A reconstruction may have been missed.", "The remaining notes are on the crystal's structure and ground state.", "In our tests on five chlorides and bromides, the gap in r²SCAN with a U was up to 1.5 eV too narrow. We have tested no fluoride, whose gap may be several eV too narrow.", "r²SCAN+U can choose the wrong magnetic order, or give one to a crystal that really has none."], "caution": "Some of these results are doubtful; see the notes after them.", "values": {"surface_energy_J_per_m2": 0.3, "ionisation_energy_eV": 5.92, "electron_affinity_eV": 3.8, "ionisation_energy_hse06_eV": 6.95, "electron_affinity_hse06_eV": 3.16, "gap_at_face_eV": 1.79, "filled_surface_states_above_valence_top_eV": 0.32, "tensile_surface_stress_averaged_over_directions_N_per_m": -0.1, "outer_atoms_move_out_from_slab_middle_A": {"Rb": -0.16}, "moment_within_spheres_of_topmost_atoms_μB": {"Mn": 3.24}, "their_moment_within_spheres_in_the_crystal_μB": {"Mn": 3.26}}, "structure": {"cell": {"a": 13.771, "b": 6.502, "c": 10.484, "beta": 103.27}, "sites": [["Rb", "8f", 0.0787, 0.2409, 0.4355], ["Mn", "4c", 0.25, 0.25, 0], ["Mn", "4e", 0, 0.7459, 0.25], ["O", "8f", 0.2365, 0.3232, 0.198], ["H", "8f", 0.1819, 0.4174, 0.2008], ["H", "8f", 0.2039, 0.1127, 0.7486], ["F", "8f", 0.0701, 0.4578, 0.6853], ["F", "8f", 0.073, 0.0518, 0.6899], ["F", "8f", 0.1046, 0.2457, 0.9383], ["F", "8f", 0.2503, 0.0216, 0.5381]], "relaxed_in": "r²SCAN+U (U = 1.7 eV on Mn)", "starting_structure": "a calculated one from the Materials Project", "slab": {"atoms": 180, "thickness_A": 18.4, "surface_cell": {"a": 6.5, "b": 19.13, "gamma": 90.0}}}, "ground_state": {"method": "r²SCAN+U", "program": "dft", "energy_above_hull_meV_per_atom": 0, "magnetic_order": "ferrimagnetic"}, "notes_on_the_results": {"notes": ["Relaxing forms new O–H bonds of 0.97 Å in place of severed ones.", "It moves H atoms by up to 1.7 Å, so the values are of a face that has rearranged, and may no longer end as it was cut.", "In HSE06 the crystal and the slab may have their open shells in different states, so its band edges are less sure.", "Another cut of this face gives 0.38 J/m².", "The remaining notes are on the crystal's structure and ground state.", "Its opposed Mn moments are equal, as in an antiferromagnet, and it counts as ferrimagnetic only because no symmetry relates their sites."]}, "run_times": {"this_property": ["The learned potential PET-OMat, first guess at the structure, which DFT may not use (36 atoms): 11 s on 4 vCPUs (AMD EPYC).", "The learned potential PET-OMat, screening and relaxations of candidate slabs, 5 runs: from 10 s (at most 96 atoms) to 17 min (at most 200 atoms, 10 faces) on 16 vCPUs (AMD EPYC), summing to 31 min.", "r²SCAN+U relaxation in a fixed cell, 13 runs (spin-polarised): from 55 s (36 atoms, 48 k-points, 6 steps) to 7.6 min (180 atoms, 6 k-points, cell with vacuum, 7 steps) on 16 vCPUs (AMD EPYC), summing to 44 min.", "r²SCAN+U single point, 18 runs (spin-polarised): from 16 s (36 atoms, 30 k-points) to 6.4 min (180 atoms, 8 k-points, cell with vacuum) on 16 vCPUs (AMD EPYC), summing to 38 min.", "r²SCAN+U single point with band energies, 6 runs (spin-polarised): from 13 s (36 atoms, 24 k-points, bands at 1 k-point) to 11 min (180 atoms, 8 k-points, bands at 17 k-points, cell with vacuum) on 16 vCPUs (AMD EPYC), summing to 46 min.", "HSE06 single point with band energies (36 atoms, 24 k-points, bands at 2 k-points, spin-polarised): 70 s on 16 vCPUs (AMD EPYC).", "HSE06 single point, 5 runs (spin-polarised, cell with vacuum): from 31 min to 53 min (both of those: 108 atoms, 2 k-points) on 32 vCPUs, summing to 3.8 h.", "Together these used 165 vCPU-hours.", "These runs were for 5 cuts of its faces together."]}}